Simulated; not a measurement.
{"step": "HCOOH* → COOH* + H*", "covered_by": "CO*, 10 in the cell, or 9.1 a nm²", "face": "Ir(211)", "about": "Part of a network of reactions for the thermal atomic layer deposition of Ir on itself. The slab was cut from the crystal at rev-vdW-DF2's lattice (a = 3.859 Å), and is 8.5 Å thick, with its lowest 50% of atoms held. It has (111) terraces three atoms wide, between (100) steps. In rev-vdW-DF2's tests of this slab with Cl, CO and an adatom, a finer k-mesh than the energies' moved an energy of adsorption by up to 0.008 eV (0.4%), a wider cell (where the site was the same) by 0.009 eV (0.5%), and more held layers by 0.02 eV (1.2%), where the percentages are of those energies' mean size.", "method": "Plane-wave PAW DFT in our DFT code. rev-vdW-DF2 made the structures and vibrations, from starts that learned potentials proposed, and r²SCAN+rVV10, optB88-vdW and RPBE are single points on those structures. optB88-vdW is close kin to rev-vdW-DF2, so their agreement shows little. RPBE has no dispersion, so it binds large fragments too weakly, to the slab and to each other. A star marks what is adsorbed. Energies are electronic, with no zero-point energy unless they say so. PET-MAD ran with D3 dispersion. The slab is Ir72, with its lowest 36 atoms held, in a cell of 1.09 nm² by 25 Å, with a dipole correction. Its k-mesh is 2×2 shifted for structures and 3×3 shifted for energies, which are extrapolated from a Gaussian smearing of 0.2 eV. Each energy had a search for lower electronic states. rev-vdW-DF2's also tested for a magnet, and the other methods have spin only where it found one. In a bond or a structure the slab's atoms are marked (s) and the layer's (l), and z is from the slab's highest atom under the layer alone. Atoms count as bonded within 1.22 times the sum of their covalent radii plus 0.1 Å, and hollows of different stacking aren't told apart. Wavenumbers are with the slab held still, so by the reduced mass the stretch of a bond to one of its atoms is too low, by up to about half where that atom is much the lighter. The layer is held still too, so the stretch of a heavy atom's bond to one of its light atoms can be several times too low. The layer's copies are spectators, and whatever the equation names is added to them. Every structure has that same count, which stay whole on the slab but are arranged anew, and its energy is taken against the layer alone, as its own search arranged it, which needn't be the lowest way. What is added can squeeze the spectators into the rest of a small cell, which can cost more than on a wide face at this coverage. Only a metal atom that is added, bare or in a complex, may bond to spectators, and not if one of its ligands is their like. Any other bond to one counts as another species, and so as another step. Whether such a layer would form, or last at a process's temperature, isn't tested here. Each reactant and product is at its lowest found, in a cell of its own with the whole layer.", "the_layer_alone_in_rev-vdW-DF2": {"copies_by_their_bonds": {"C to 1 Ir": 10}}, "search": "The learned potential PET-MAD began 18 scans and 40 guesses with the bonds half made, tried tops in 80 further arrangements of the spectators, and refined the lowest. DFT tried 3 of its lowest paths, and a lower one may exist. Moves between sites, of the spectators too, are taken to be faster than the step.", "known_errors": ["Against 15 barriers of small molecules on Ru, Rh, Ir and NiAl, derived from measurements (three are those of functionals that match molecular beams, one of them RPBE), the mean absolute error was 0.41 eV (46% of the mean size) in rev-vdW-DF2, 0.50 (55%) in r²SCAN+rVV10, 0.35 (39%) in optB88-vdW and 0.16 (18%) in RPBE. On average rev-vdW-DF2 put the 7 from the gas 0.56 eV (77%) too low, the 5 splittings on the surface 0.29 eV (31%) too low and the 3 recombinations 0.28 eV (22%) too high. In rev-vdW-DF2, 29 differences between them of over 0.2 eV (0.87 on average) were 58% off, and 86% had the right sign. So rev-vdW-DF2 missed our pass mark (0.2 eV and 25%, with differences under 50% off and 85% right in sign). RPBE met it. Trends between faces are barely tested. No measured case had a halogen, a precursor or a large ligand, or was on Mo or a silicide.", "That check is of clean faces. Among spectators only two values were checked, water's binding among O on Ru and CO's barrier to burning among O on Rh (with 0.44 of a layer, against the measured 0.5), and the mean absolute error was 0.18 eV (20% of the mean size) in rev-vdW-DF2, 0.33 (37%) in r²SCAN+rVV10, 0.18 (21%) in optB88-vdW and 0.27 (30%) in RPBE. These are too few for a pass.", "A lower arrangement may exist. A fragment that is no step's reactant has seldom had such a start.", "Of 161 random states and tops on covered faces, a search twice as long from another seed found one lower by over 0.1 eV for 29 (18%), by 1.12 eV at most, and only a higher one for 25. It found one for 1 of the 2 that had none.", "In 14 random cases with no spin in the narrower cells, VASP's r²SCAN+rVV10 gave the saddles' heights over their two ends within 0.008 eV of this program's on average (1.0% of their mean size), and 0.04 eV at worst."], "outcome": "The top is a saddle that was converged on DFT's forces, with a negative curvature along its mode. DFT relaxations from its two sides gave the structures before and after it. Those could stop at 0.05 eV/Å, so either may be a shelf and no true minimum.", "top_above_the_reactants_eV": {"covered": {"rev-vdW-DF2": 0.73, "r²SCAN+rVV10": 0.74, "optB88-vdW": 0.81, "RPBE": 0.93, "range": "0.20 eV, 25% of their mean size (0.08 eV without RPBE)"}, "clean": {"rev-vdW-DF2": 0.1, "r²SCAN+rVV10": 0.06, "optB88-vdW": 0.16, "RPBE": 0.21}}, "top_above_the_free_molecule_eV": {"covered": {"rev-vdW-DF2": 0.13, "r²SCAN+rVV10": -0.15, "optB88-vdW": 0.13, "RPBE": 1.44, "range": "1.59 eV, 344% of their mean size (0.28 eV without RPBE)", "signs": "differ"}, "clean": {"rev-vdW-DF2": -1.01, "r²SCAN+rVV10": -1.28, "optB88-vdW": -0.97, "RPBE": -0.27}}, "top_above_the_products_eV": {"covered": {"rev-vdW-DF2": 1.15, "r²SCAN+rVV10": 1.29, "optB88-vdW": 1.1, "RPBE": 1.08, "range": "0.21 eV, 18% of their mean size (0.19 eV without RPBE)"}, "clean": {"rev-vdW-DF2": 1.12, "r²SCAN+rVV10": 1.23, "optB88-vdW": 1.1, "RPBE": 1.19}}, "reaction_energy_eV": {"covered": {"rev-vdW-DF2": -0.42, "r²SCAN+rVV10": -0.55, "optB88-vdW": -0.29, "RPBE": -0.15, "range": "0.40 eV, 113% of their mean size (0.26 eV without RPBE)", "signs": "agree"}, "clean": {"rev-vdW-DF2": -1.01, "r²SCAN+rVV10": -1.17, "optB88-vdW": -0.94, "RPBE": -0.99}}, "rise_of_the_top_from_the_clean_face_eV": {"rev-vdW-DF2": 1.14, "r²SCAN+rVV10": 1.14, "optB88-vdW": 1.09, "RPBE": 1.71, "range": "0.62 eV, 49% of their mean size (0.05 eV without RPBE)", "signs": "agree"}, "rates": {"about": "By transition-state theory, at kT/h over the highest in free energy of the top and the two sides, with no tunnelling, diffusion or count of equivalent paths. Where two fragments meet, a constant is per site, and is to be multiplied by both coverages. The adsorbate's atoms vibrate harmonically on a rigid slab, with imaginary modes and those under 50 cm⁻¹ raised to that, which understates the entropy of what is loosely bound. They leave out the layer's own vibrations and the entropy of its arrangements.", "°C": [200, 300, 400], "forward": {"rev-vdW-DF2_zero_point_change_to_the_top_eV": -0.12, "rev-vdW-DF2_prefactor_over_the_top_at_300_°C_per_s": "3.5e+12", "log10_rate_constant_per_s": {"rev-vdW-DF2": [6.0, 7.2, 8.0], "r²SCAN+rVV10": [5.9, 7.1, 8.0], "optB88-vdW": [5.2, 6.5, 7.4], "RPBE": [3.9, 5.4, 6.5], "range": [2.1, 1.8, 1.5], "range_without_RPBE": [0.8, 0.7, 0.6]}}, "backward": {"rev-vdW-DF2_zero_point_change_to_the_top_eV": 0.02, "rev-vdW-DF2_prefactor_over_the_top_at_300_°C_per_s": "1.1e+13", "log10_rate_constant_per_s": {"rev-vdW-DF2": [0.6, 2.8, 4.4], "r²SCAN+rVV10": [-0.9, 1.5, 3.3], "optB88-vdW": [1.1, 3.2, 4.7], "RPBE": [1.3, 3.4, 4.8], "range": [2.2, 1.9, 1.5], "range_without_RPBE": [2.0, 1.7, 1.4]}}, "from_the_gas": {"about": "Of an ideal gas that is trapped at every collision, and then either leaves or takes this step, on 15 sites a nm². It assumes a free way to where the path begins, which may be a ready hole in the layer, so the real chance may be orders of magnitude lower.", "collisions_per_site_and_s_at_10_Pa": [12000.0, 11000.0, 10000.0], "log10_chance_per_collision_if_the_way_in_is_free": {"rev-vdW-DF2": [-5.9, -5.6, -5.4], "r²SCAN+rVV10": [-2.9, -3.2, -3.3], "optB88-vdW": [-5.9, -5.6, -5.4], "RPBE": [-19.9, -17.2, -15.2], "range": [17.0, 14.0, 11.9], "range_without_RPBE": [3.0, 2.4, 2.1]}}}, "in_rev-vdW-DF2": {"apart": {"HCOOH*": "O to 1 Ir", "H*": "H to 2 Ir", "COOH*": "O to 1 Ir; C to 1 Ir"}, "along_the_path": {"before": {"eV_against_the_top_on_the_structures_mesh": -0.53, "parting_C2–H3_Å": 1.1, "bonded": "O to 1 Ir"}, "top": {"eV_against_the_top_on_the_structures_mesh": 0.0, "parting_C2–H3_Å": 1.19, "bonded": "O to 1 Ir; C to 1 Ir; H to 1 Ir"}, "after": {"eV_against_the_top_on_the_structures_mesh": -0.75, "parting_C2–H3_Å": 2.34, "bonded": "O to 1 Ir; C to 1 Ir; H to 2 Ir"}}, "at_the_top": {"bonds_to_the_slab_Å": {"O1–Ir(s)": [2.15], "C2–Ir(s)": [2.25], "H3–Ir(s)": [1.93]}, "own_bonds_Å": {"O1–C2": 1.27, "C2–H3": 1.19, "C2–O4": 1.33, "O4–H5": 0.98}, "bader_charge_e": -0.1, "bader_charges_e": {"O1": -1.05, "C2": 1.31, "H3": 0.09, "O4": -1.05, "H5": 0.6}, "work_function_eV": {"the_layer_alone": 6.43, "with_it": 6.09}, "wavenumbers_cm-1": "166i 120 149 197 217 294 542 619 826 1049 1130 1276 1411 2076 3544", "to_the_nearest_spectators_Å": ["O4–O(l) 2.96", "O1–C(l) 2.99", "C2–O(l) 3.10"], "structure_Å": "O1 0.00 0.00 1.23; C2 1.04 -0.73 1.32; H3 1.08 -1.78 0.76; O4 1.73 -0.79 2.46; H5 1.36 -0.13 3.09; Ir(s) -0.03 0.73 -0.79; Ir(s) 2.04 -0.94 -0.68; O(l) 3.18 -3.35 2.15; C(l) -2.45 1.71 1.08; O(l) -1.02 -2.54 2.76"}}, "notes": ["On the clean face, the saddle's mode hardly changes the reacting C–H distance, so it's mainly another motion, such as a turn, a slide or an approach to the slab.", "In RPBE the reactant lies above the free molecule at this structure, so barriers and rates from that state mean little there."], "doubts": ["The barrier to getting through the layer from the gas has no estimate here, and may be what limits this step."], "run_times": ["a search for a fragment's layers with the learned potential PET-MAD (116 atoms): 2,679 s on 16 vCPUs (AMD EPYC).", "anneals by molecular dynamics, and relaxations with a learned potential, and not DFT (92 atoms): 145 s on one shared H100.", "relaxations with a learned potential, and not DFT (92 atoms): 2 s on one shared H100.", "rev-vdW-DF2 relaxation of a slab in our DFT code, 5 runs (92 atoms): 121 to 552 s each on 16 vCPUs (AMD EPYC).", "rev-vdW-DF2 single point on a slab in our DFT code, with a search for lower electronic states, 3 runs (92 to 97 atoms): 45 to 515 s each on 16 vCPUs (AMD EPYC, Intel Xeon).", "a search for a fragment's poses with the learned potential PET-MAD (77 atoms): 428 s on 16 vCPUs (AMD EPYC).", "a search for a step's saddles with the learned potential PET-MAD, 2 runs (77 to 97 atoms): 1,259 to 1,702 s each on 16 vCPUs (AMD EPYC).", "a search for a fragment's poses among spectators with the learned potential PET-MAD (97 atoms): 612 s on 16 vCPUs (Intel Xeon).", "rev-vdW-DF2 search for a saddle and its ends in our DFT code, with the learned potential PET-MAD choosing the steps (97 atoms): 1,305 s on 16 vCPUs (AMD EPYC).", "r²SCAN+rVV10 single point on a slab in our DFT code, with a search for lower electronic states, 2 runs (92 to 97 atoms): 202 to 243 s each on 16 vCPUs (AMD EPYC).", "optB88-vdW single point on a slab in our DFT code, with a search for lower electronic states, 2 runs (92 to 97 atoms): 64 to 72 s each on 16 vCPUs (AMD EPYC).", "RPBE single point on a slab in our DFT code, with a search for lower electronic states, 2 runs (92 to 97 atoms): 74 to 104 s each on 16 vCPUs (AMD EPYC, Intel Xeon).", "rev-vdW-DF2 force constants of an adsorbate by finite differences in our DFT code (97 atoms): 465 s on 16 vCPUs (AMD EPYC)."]}